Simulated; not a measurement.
{"formula": "SnSiP3", "space_group": "Pnma", "property": "relaxed structure and formation energy", "method": {"name": "r²SCAN", "program": "dft", "known_error": "On compounds other than oxides and halides in our tests, it missed measured formation enthalpies by 0.06 eV per atom and volumes by 1.6% on average. Its competing phases and elements may have used any of our builds. Put on one zero, their energies agreed within 0.13 meV per atom in nine of ten, but about one magnetic run in fifty ended in another state."}, "notes": ["A learned potential took the relaxation's first steps, and DFT finished it. No distortion of lower symmetry was looked for, except any that an order of spins or orbitals brings, so the crystal may be unstable against one.", "The values with spin–orbit coupling rest on a further run, with no atom moved. All the others leave it out.", "The hull is built from a list of measured and predicted phases of these elements, in the same method. Most of those were relaxed by a learned potential and then loosely by DFT, which in a few left the potential's cell as it was.", "The states at the Fermi level are averaged over about 0.1 eV.", "A label such as P1 counts that element's sites, in the structure's order.", "Our list of phases has no other structure of this formula, so none was compared.", "r²SCAN puts grey tin, the reference for Sn, about 0.1 eV per atom too far below white tin, the metal (against the real difference in Mehl et al., arXiv:2010.07168). So a metal's formation energy can be about 0.1 eV too high for each Sn atom, as our fit to measured intermetallics also finds, with a wide scatter. That changes its energy above the hull only where elemental Sn is a competing phase."], "values": {"formation_energy_eV_per_atom": -0.084, "energy_above_hull_meV_per_atom": 32, "cohesive_energy_eV_per_atom": 3.7, "band_gap_eV": 0.0, "states_at_fermi_level_per_eV_per_atom": 0.25, "unenhanced_sommerfeld_coefficient_mJ_per_K2_per_mol_of_atoms": 0.59, "density_g_per_cm3": 3.74, "volume_Å3_per_atom": 21.27, "magnetic_order": "none", "formation_energy_with_spin_orbit_eV_per_atom": -0.08, "band_gap_with_spin_orbit_eV": 0.0, "states_at_fermi_level_with_spin_orbit_per_eV_per_atom": 0.25, "dimensions_of_bonding": 3, "is_polar": false, "nearest_neighbours_Å": {"P–P": 2.17, "Si–P": 2.26, "Sn–P": 2.75}, "neighbours": {"Sn": "6 P (2 at 2.75, 2 at 2.76 and 2 at 2.85 Å) [SnP₆ octahedron, angles 85 to 95°]", "Si": "4 P (1 at 2.26, 2 at 2.27 and 1 at 2.30 Å) [SiP₄ tetrahedron]", "P1": "2 Si at 2.26 and 2.30 Å (115° apart) and 2 Sn at 2.75 Å", "P2": "1 P at 2.17 Å, 1 Si at 2.27 Å (P–P–Si 97°) and 2 Sn at 2.76 and 2.85 Å"}, "shortest_distances_of_other_pairs_Å": {"Sn–Si": 3.75, "Si–Si": 3.83}, "lowest_mixture_of_other_formulas": [{"formula": "SiP2", "space_group": "Pbam", "share_of_atoms": 0.6, "formation_energy_eV_per_atom": -0.158, "structure_is_from": "the Materials Project"}, {"formula": "SnP", "space_group": "P-3", "share_of_atoms": 0.4, "formation_energy_eV_per_atom": -0.053, "structure_is_from": "our own calculations"}], "energy_above_that_mixture_meV_per_atom": 32}, "structure": {"cell": {"a": 6.314, "b": 10.292, "c": 6.547}, "sites": [["Sn", "4a", 0, 0, 0], ["Si", "4c", 0.0198, 0.25, 0.416], ["P", "4c", 0.3832, 0.25, 0.4029], ["P", "8d", 0.0881, 0.5707, 0.4115]], "relaxed_in": "r²SCAN", "before_relaxation": {"source": "a calculated one from the Alexandria database", "space_group": "Pnma", "cell": {"a": 6.363, "b": 10.331, "c": 6.605}, "sites": [["Sn", "4a", 0, 0, 0], ["Si", "4c", 0.0175, 0.25, 0.4145], ["P", "4c", 0.3798, 0.25, 0.4022], ["P", "8d", 0.0878, 0.5703, 0.4115]]}}, "notes_on_the_results": {"notes": ["Through its 6 P, Sn shares corners with 6 Sn (Sn–P–Sn 108 to 139°) and 8 Si. Through its 4 P, Si shares corners with 8 Sn and 2 Si (Si–P–Si 115°).", "The formation energy is relative to grey Sn, diamond Si and black P (measured enthalpies usually start from red P or else from white P, which lies higher).", "No moments survive from a start with parallel spins.", "Its electrons could fill whole bands, but these overlap the next by at least 1.30 eV."]}, "run_times": {"relaxation_and_ground_state": ["The learned potential PET-MAD, first guess at the structure, which DFT may not use (20 atoms): 14 s on 4 vCPUs (AMD EPYC).", "r²SCAN single point, 2 runs (20 atoms): 27 s (72 k-points, light settings) and 36 s (24 k-points, spin-polarised) on 4 vCPUs (AMD EPYC).", "r²SCAN single point, 2 runs (20 atoms): 12 s (72 k-points, spin-polarised, light settings) and 14 s (216 k-points) on 16 vCPUs (AMD EPYC).", "r²SCAN relaxation, 2 runs (20 atoms): 16 s (90 k-points, 6 steps) and 21 s (216 k-points, 5 steps) on 16 vCPUs (AMD EPYC).", "r²SCAN single point with band energies (20 atoms, 96 k-points, bands at 123 k-points): 21 s on 16 vCPUs (AMD EPYC).", "r²SCAN single point with density of states (20 atoms, 75 k-points, 600-point k-mesh for the density of states): 18 s on 16 vCPUs (AMD EPYC).", "r²SCAN+SOC single point with density of states (20 atoms, 75 k-points, 600-point k-mesh for the density of states): 64 s on 16 vCPUs (AMD EPYC).", "Together these used 49 vCPU-minutes."]}}